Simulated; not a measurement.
{"formula": "K2UAs2Se6", "space_group": "P-1", "property": "refractive index and optical absorption", "method": {"name": "r²SCAN+rVV10 by independent particles, moved to HSE06's gap, without excitons, local fields, phonons or spin–orbit coupling", "program": "dft", "known_error": "We have no test on magnets, and in our tests on 54 other crystals with direct gaps over 1.2 eV, it missed the refractive index measured below the gap by 3% on average."}, "notes": ["Spin–orbit coupling, which is left out, splits a partly filled f shell, and may change the gap and this spectrum markedly.", "The onsets share the error of HSE06's gap. We have no test on such magnets, and in our tests on four magnetic dioxides of actinides HSE06 missed the measured gap by 0.3 eV on average.", "The remaining notes are on the crystal's structure and ground state.", "A partly filled 5f shell has several states in r²SCAN, and a calculation can end in one that is up to 0.1 eV per atom above the lowest, with another gap and another ranking of the magnetic orders. An order of the 5f electrons can distort a crystal far more here than it really does: in our tests it strained a cubic one by 3.5%.", "The ground state's moments on uranium are the spins alone, without the orbital moments that spin–orbit coupling brings. The real moments on uranium, and their order, may be quite different, or they may vanish.", "r²SCAN puts the filled 5f levels of uranium too high and the empty ones too low, so the real gap may be much wider than r²SCAN's.", "With spin–orbit coupling a gap in r²SCAN+rVV10 is usually too narrow, so it needn't be nearer the real one than the gap without.", "r²SCAN+rVV10 can choose the wrong magnetic order, or give one to a crystal that really has none."], "caution": "Some of these results are doubtful; see the notes after them.", "values": {"refractive_index_at_long_wavelengths": 2.44, "electronic_permittivity": 5.98, "refractive_index_at_589_nm": 2.62, "refractive_index_at_589_nm_by_polarisation": {"nearly perpendicular to the ab plane": 2.32, "at 57° from a": 2.75, "at 28° from b": 2.77}, "birefringence_at_long_wavelengths": 0.338, "birefringence_at_589_nm": 0.445, "abbe_number": null, "onset_of_direct_absorption_at_1_per_μm_eV": 2.33, "onset_above_band_gap_eV": 0.03, "onset_of_direct_absorption_at_10_per_μm_eV": 3.42, "direct_absorption_at_589_nm_per_μm": 0, "efficiency_of_an_ideal_solar_cell_0.5_μm_thick_by_direct_absorption_percent": 7.7}, "structure": {"cell": {"a": 7.029, "b": 7.073, "c": 8.138, "alpha": 79.92, "beta": 71.84, "gamma": 60.95}, "sites": [["K", "2i", 0.1968, 0.6616, 0.4958], ["U", "1a", 0, 0, 0], ["As", "2i", 0.3116, 0.3375, 0.0558], ["Se", "2i", 0.0305, 0.3599, 0.7905], ["Se", "2i", 0.2389, 0.0339, 0.2064], ["Se", "2i", 0.4162, 0.7005, 0.793]], "relaxed_in": "r²SCAN+rVV10", "starting_structure": "a calculated one from the Alexandria database"}, "ground_state": {"method": "r²SCAN+rVV10", "program": "dft", "energy_above_hull_meV_per_atom": 51, "magnetic_order": "antiferromagnetic"}, "notes_on_the_results": {"notes": ["Every transition is moved up by 1.45 eV, which makes the least direct gap 2.30 eV, as in HSE06. That is also its band gap.", "The transition across r²SCAN+rVV10's least direct gap is forbidden or nearly so: its Kane energy 2|p|²/m is under 0.01 eV. The first transition at that point whose mean Kane energy is 1 eV or more lies 1.88 eV higher.", "Some polarisation reaches 1 per μm at 2.31 eV, but from 2.71 to 2.89 eV none does, and only at 3.28 eV do they all. The first polarisation lies at 17° from b and the last perpendicular to the ab plane, 86° apart. In between, the strongest absorption falls back to 0.00 per μm, at 2.54 eV.", "Up to 9 eV, the mean ε₂, smoothed by 0.1 eV, has a peak of 12 at 5.1 eV.", "The mean index rises by 0.1356 from 656 to 486 nm, for an Abbe number of 12.0, which doesn't count, since the crystal absorbs at or near those wavelengths.", "Sunlight (AM1.5G) offers 9.0 mA/cm² above the band gap of 2.30 eV, of which a film 500 nm thick on a mirror, with no reflection at its front, absorbs 4.2. With only the radiative loss of a perfect absorber with that gap, a film's efficiency would be 7.7%. That is as uncertain as the absorption near the edge.", "The shift exceeds the gap that it corrects, so the strength of the absorption near the edge is uncertain. Where that absorption is strong, the index is uncertain too, even at long wavelengths. In a magnet one shift for all transitions is crude, and those within an ion's own shell, which colour many such crystals, are missing. Local fields, which are strong in a molecule or a molecular ion, would lower the index most along its bonds, and can halve the birefringence. With uranium, spin–orbit coupling could lower the edge by anything from almost nothing to about 1.2 eV, and no value from this spectrum is corrected for that. If p, d or f levels of uranium form a band edge, spin–orbit coupling mixes them, which can brighten a weak or forbidden transition, though not one that parity forbids, and can shrink the spread between polarisations. r²SCAN+rVV10 misplaces the f levels of uranium, so the transitions from or to them are unreliable.", "A weaker band lies below the main absorption, and the onset at 1 per μm may be either's.", "The remaining notes are on the crystal's structure and ground state.", "The crystal's relaxation began in space group C2/m with 11 atoms in the primitive cell, and didn't keep that symmetry.", "The pattern of the opposed spins is in doubt, since the order that was lowest in rougher runs seems to lack a change of structure by which the ground state gained.", "The ground state's band edges weren't searched for again with spin–orbit coupling, so its gap with that may be too wide."]}, "run_times": {"this_property": ["HSE06 single point with band energies, 2 runs (22 atoms, 12 k-points, bands at 7 k-points, spin-polarised): 18 to 50 min each on 32 vCPUs.", "PBEsol+U single point, 2 runs (22 atoms, 4 k-points, spin-polarised): 14 s to 3.1 min each on 4 vCPUs (AMD EPYC).", "PBEsol+U search for the lowest filling of the orbitals (22 atoms, 4 k-points, spin-polarised, light settings): 3.9 min on 4 vCPUs (AMD EPYC).", "r²SCAN+rVV10 single point with independent-particle optics (22 atoms, 72 k-points, 141 empty bands, k·p interpolation between the k-points, spin-polarised): 36 min on 32 vCPUs (Intel Xeon).", "r²SCAN+rVV10 single point with independent-particle optics (22 atoms, 72 k-points, 1 k-point for the optics, 59 empty bands, spin-polarised): 5.6 min on 16 vCPUs (AMD EPYC).", "Together these used 57 vCPU-hours."]}}